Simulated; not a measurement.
{"formula": "C11H12N4O3S", "space_group": "P-1", "property": "orbital make-up of the electronic states", "method": {"name": "r²SCAN+rVV10, with Löwdin's projections of the states", "program": "our DFT code", "known_error": "In our tests on 61 crystals, our DFT code and VASP agreed within 0.05 eV on a centre and 1 point on a share nine times in ten, but another choice of orbitals often changes a share by 10 to 60% of itself, and typically moves a centre by 0.1 eV, or by 0.3 for an early metal's d and 0.7 for a metal's p."}, "notes": ["Our DFT code projects the states on free atoms' orbitals, made orthogonal by Löwdin's method, and our own script averages over energy, so counts and shares are approximate.", "A shell's centre is the mean energy of the middle 80% of its filled states, over all its element's atoms, and its marks are the means around their 10% and 90% points. Its count includes its share of the bonds, so a formally empty shell has one too.", "Energies are from the valence-band top, and states are counted down to −12 eV. A shell may have gaps between its marks, so its centre is a mean and needn't be a level. Weight in a distant band can pull a mark far out, and the centre too.", "The shares of the highest filled and the lowest empty state are means over any states that are degenerate with them. Those within 0.3 eV can differ, since a flatter band nearby can outweigh that state.", "The rest of the states lies in shells that aren't named, such as most elements' outer s, or in no orbital, as between the atoms.", "The remaining notes are on the crystal's structure and ground state.", "In a crystal of molecules, the gap in r²SCAN+rVV10 was typically 35 to 45% narrower than by G₀W₀ in our tests."], "caution": "Some of these results are doubtful; see the notes after them.", "structure": {"cell": {"a": 7.842, "b": 8.241, "c": 10.05, "alpha": 97.19, "beta": 91.1, "gamma": 114.49}, "sites": [["C", "2i", 0.0171, 0.4302, 0.3136], ["C", "2i", 0.0488, 0.3028, 0.3769], ["C", "2i", 0.0737, 0.8775, 0.6548], ["C", "2i", 0.1319, 0.7339, 0.2698], ["C", "2i", 0.1378, 0.6233, 0.7795], ["C", "2i", 0.1609, 0.2802, 0.9938], ["C", "2i", 0.1837, 0.4787, 0.823], ["C", "2i", 0.2232, 0.9328, 0.7522], ["C", "2i", 0.2552, 0.8055, 0.8137], ["C", "2i", 0.2846, 0.918, 0.2866], ["C", "2i", 0.3294, 0.449, 0.7283], ["H", "2i", 0.0532, 0.9786, 0.6057], ["H", "2i", 0.1287, 0.0709, 0.0942], ["H", "2i", 0.1685, 0.3459, 0.4496], ["H", "2i", 0.2283, 1.0174, 0.3146], ["H", "2i", 0.2601, 0.6508, 0.4086], ["H", "2i", 0.3216, 0.2785, 0.1541], ["H", "2i", 0.3141, 0.0749, 0.7776], ["H", "2i", 0.347, 0.9448, 0.191], ["H", "2i", 0.3745, 0.8455, 0.8866], ["H", "2i", 0.3918, 0.9343, 0.3637], ["H", "2i", 0.4435, 0.288, 0.5555], ["H", "2i", 0.4725, 0.6796, 0.5833], ["O", "2i", 0.2724, 0.3018, 0.6536], ["O", "2i", 0.4605, 0.7266, 0.5009], ["O", "2i", 0.4857, 0.5816, 0.7328], ["N", "2i", 0.014, 0.3112, 0.8172], ["N", "2i", 0.0265, 0.1922, 0.898], ["N", "2i", 0.1415, 0.6118, 0.341], ["N", "2i", 0.2105, 0.2023, 0.0854], ["S", "2i", 0.2783, 0.5167, 0.9982]], "relaxed_in": "r²SCAN+rVV10", "starting_structure": "a measured one from the Crystallography Open Database"}, "values": {"filled_shells": {"C 2p": {"electrons_per_atom": 2.5, "centre_eV": -5.86, "lower_mark_eV": -9.9, "upper_mark_eV": -2.0}, "H 1s": {"electrons_per_atom": 0.6, "centre_eV": -6.84, "lower_mark_eV": -10.1, "upper_mark_eV": -4.2}, "O 2p": {"electrons_per_atom": 4.8, "centre_eV": -4.09, "lower_mark_eV": -8.1, "upper_mark_eV": -1.6}, "N 2p": {"electrons_per_atom": 3.3, "centre_eV": -5.93, "lower_mark_eV": -10.2, "upper_mark_eV": -1.1}, "S 3p": {"electrons_per_atom": 3.9, "centre_eV": -3.72, "lower_mark_eV": -7.5, "upper_mark_eV": -1.1}}, "shares_within_0.3_eV_of_the_valence_band_top_percent": {"N 2p": 53, "C 2p": 25, "S 3p": 12, "O 2p": 7, "the rest": 3}, "shares_within_0.3_eV_of_the_conduction_band_bottom_percent": {"C 2p": 63, "N 2p": 12, "S 3p": 10, "H 1s": 4, "O 2p": 3, "the rest": 8}, "shares_of_the_highest_filled_state_percent": {"N 2p": 55, "C 2p": 23, "S 3p": 13, "O 2p": 6, "the rest": 3}, "shares_of_the_lowest_empty_state_percent": {"C 2p": 72, "N 2p": 17, "H 1s": 5, "O 2p": 1, "S 3p": 1, "the rest": 4}}, "ground_state": {"method": "r²SCAN+rVV10", "program": "our DFT code", "energy_above_hull_meV_per_atom": 202, "magnetic_order": "none"}, "notes_on_the_results": {"notes": ["What a shell has below the lowest energy that is counted, as in the 2s bands of N, O and F, is left out, so its count can be short. That limit may run through a band here, so the marks and centres of H 1s and N 2p may depend on it.", "The remaining notes are on the crystal's structure and ground state.", "Its volume ends 5% smaller than in the measured structure from which it began. The calculation leaves out thermal and zero-point expansion."]}, "run_times": {"this_property": ["Our DFT code, r²SCAN+rVV10 single point with density of states (62 atoms, 48 k-points, 384-point k-mesh for the density of states): 4.2 min on 16 vCPUs (Intel Xeon)."]}}